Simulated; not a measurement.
{"formula": "Ca3Cu2Zn2As4", "space_group": "P-3m1", "property": "point defect", "of": {"defect": "V on Zn's site"}, "method": {"name": "HSE06 supercell at one k-point, with the atoms held where r²SCAN left them after a search in PBEsol, and corrected for its size", "program": "VASP 6.6.1, with our DFT code for the band gap and the permittivities, our DFT code for the step to the valence-band top, and pydefect 0.10.1 for the correction", "known_error": "Twelve levels of V to Ni in five semiconductors, none an oxide or halide, lay 0.2 eV too near the valence band on average and up to 0.75. Any check of this hybrid's levels against measurement, here or in the notes, used r²SCAN's step from the supercell's highest filled level to the valence-band top. None was repeated with the hybrid's own step, which is used here. That step is calculated in our DFT code, and is taken to be the same in VASP."}, "notes": ["Charges from +3 to −3 were calculated, in a supercell of 77 atoms whose images lie 11.0 Å apart. There, at one mean-value k-point, away from Γ, VASP relaxed 38 defect structures with PBEsol, and then, with r²SCAN, the best at each charge that the defect held. A relaxation stops, often at its first step in the second functional, once it is predicted to gain under 4 meV more in the first or 8 meV in the second, and that gain is counted. One that runs out of steps may have up to 50 meV left. The size correction (after Kumagai and Oba) uses a static permittivity of 17 to 21 by axis, from our DFT code's perturbation theory with r²SCAN. That functional gives this crystal a direct gap of only 0.21 eV, so the permittivity is a rough one, from a coarse k-mesh that avoids the points of high symmetry.", "Where V has a partly filled d or f shell, its levels are less sure, since its structures and spins come from semilocal functionals, and a hybrid too can misplace such a shell.", "Only the nearest neighbours are listed, so longer bonds may be left out."], "caution": "The crystal's structure or ground state is in some doubt; see the notes after the results.", "values": {"host_band_gap_eV": 0.67, "stable_charges": [0, -1], "transition_levels": [{"charges": "0/-1", "above_valence_band_eV": 0.51, "below_conduction_band_eV": 0.16}]}, "structure": {"cell": {"a": 4.155, "c": 14.911}, "sites": [["Ca", "1a", 0, 0, 0], ["Ca", "2c", 0, 0, 0.2661], ["Cu", "2d", "1/3", "2/3", 0.1347], ["Zn", "2d", "1/3", "2/3", 0.5616], ["As", "2d", "1/3", "2/3", 0.3876], ["As", "2d", "1/3", "2/3", 0.8669]], "relaxed_in": "r²SCAN", "starting_structure": "a calculated one from the Open Quantum Materials Database"}, "ground_state": {"method": "r²SCAN", "program": "our DFT code", "energy_above_hull_meV_per_atom": 0, "magnetic_order": "none"}, "notes_on_the_results": {"notes": ["VASP then ran HSE06 on six of the defect's structures and on the perfect cell, with the atoms held. Those are the states that were stable in r²SCAN or might become so, with any other spin that lay lowest in PBEsol but that neither of the two could hold, and the hybrid hasn't tested any other charge. The valence-band top is the perfect cell's highest level, moved by HSE06's own step from its k-point to the true top, and the gap of 0.7 eV is HSE06's by our DFT code. The step from the perfect cell's highest filled level to the valence-band top is 0.56 eV, by two HSE06 runs in our DFT code on r²SCAN's structures: the perfect supercell at its one k-point, and the crystal's own cell on a k-mesh. Having only one k-point shifts that level, usually downwards through the exact exchange, and counting the step from it cancels that error.", "As the Fermi level rises through the gap, the defect's charge goes from 0 to −1. (0/−1) lies 0.51 eV above the valence-band top and 0.16 eV below the conduction-band bottom. No positive state was found to be stable in the gap (though the crossing (+1/0) lies only 0.37 eV inside the valence band).", "Counting from the valence-band top, the study from r²SCAN's energies, in the same gap, has (0/−1) at 0.47 eV.", "At a charge of 0, with three unpaired electrons and 92% of the atoms' spin on one V, it has 4 As at 2.51 to 2.56 Å and 3 Zn at 2.96 to 2.99 Å, where Zn had 4 As at 2.52 to 2.59 Å and 3 Zn at 3.02 Å. At a charge of −1, with four unpaired electrons and 89% of the atoms' spin on one V, it has 4 As at 2.59 Å and 3 Zn at 2.90 to 2.93 Å, where Zn had 4 As at 2.52 to 2.59 Å and 3 Zn at 3.02 Å.", "In HSE06 some of the charge is in a band at a charge of +3 and −3, so those are left out.", "The remaining notes are on the crystal's structure and ground state.", "In r²SCAN, a gap as narrow as this crystal's is often half the real one, or less."]}, "run_times": {"this_property": ["Our DFT code, r²SCAN single point (11 atoms, 72 k-points): 8 s on 4 vCPUs (AMD EPYC).", "Our DFT code, HSE06 single point with band energies, 3 runs (11 atoms, 98 k-points): from 69 s (bands at 1 k-point) to 2.2 min (bands at 4 k-points) on 16 vCPUs (AMD EPYC), summing to 4.7 min.", "Our DFT code, r²SCAN single point with band energies (11 atoms, 98 k-points, bands at 4 k-points): 7 s on 4 vCPUs (AMD EPYC).", "Our DFT code, r²SCAN DFPT permittivity and Born charges with their ground state (11 atoms, 54 k-points): 3.0 min on 16 vCPUs (AMD EPYC).", "Our DFT code, r²SCAN DFPT Γ-point phonons with their ground state (11 atoms, 54 k-points): 8.1 min on 16 vCPUs (AMD EPYC).", "pydefect, finite-size charge corrections, 46 runs: 2 to 4 s each on 4 vCPUs, summing to 1.9 min.", "Our DFT code, HSE06 single point of the perfect supercell for the step to the valence-band top (77 atoms, 1 k-point): 22 s on 16 vCPUs (Intel Xeon).", "Our DFT code, HSE06 single point with band edges for the step to the valence-band top (11 atoms, 98 k-points): 12 s on 16 vCPUs (Intel Xeon).", "Its runs, timed or not, include those on the perfect crystal, and the semilocal search for the defect's structures."]}}